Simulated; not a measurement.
{"formula": "La3Ga5HfO14", "space_group": "P321", "property": "Seebeck coefficient against doping and temperature", "of": {"carriers": "electrons"}, "method": {"name": "Boltzmann equation at a constant relaxation time, on HSE06's bands with spin–orbit coupling, as our own script fitted them to its levels and r²SCAN's", "program": "The DFT code and BoltzTraP2 26.3.1", "known_error": "In our only tests with gaps over 1 eV in r²SCAN, on three oxides and TiCoSb, whose gaps reach 2.2 eV, it fell short of all 14 measured coefficients, typically by a third."}, "notes": ["BoltzTraP2 interpolated the bands from 88 k-points that symmetry leaves distinct, and misses further points near the edges by about 3 meV.", "Each mass is that of one parabolic band with as many electrons and the same conductivity or Seebeck coefficient.", "The values without an axis are for grains of all orientations side by side.", "While one sign of carrier conducts, the coefficient depends on how the relaxation time changes with energy, and not on its length. The second set of values has scattering in proportion to the density of states, which in doped crystals missed measurements by more, nearly always falling short, and sometimes had the wrong sign.", "The highest power factor is sought among the dopings of 10¹⁷ to 10²¹ per cm³ that give the coefficient the carriers' own sign, and leave the Fermi level within 0.5 eV of the gap.", "Doping only moves the Fermi level in the static crystal's bands, which is crude at 10²¹ per cm³. Phonon drag and polarons are left out, and whether the crystal can be so doped or so heated isn't calculated.", "The remaining notes are on the crystal's structure and ground state.", "The gap in r²SCAN is typically 20 to 30% too narrow, by our tests."], "caution": "Some of these results are doubtful; see the notes after them.", "values": {"net_doping_per_cm3": [1e+18, 1e+19, 1e+20, 1e+21], "seebeck_coefficient_microvolt_per_K": {"300 K": [-379, -191, -58, null], "600 K": [-471, -277, -111, null], "900 K": [-527, -330, -151, null]}, "seebeck_coefficient_with_scattering_by_density_of_states_microvolt_per_K": {"300 K": [-328, -147, -35, null], "600 K": [-420, -228, -75, null], "900 K": [-474, -279, -108, null]}, "seebeck_coefficient_by_axis_microvolt_per_K": {"a": {"300 K": [-378, -191, -58, null], "600 K": [-471, -277, -110, null], "900 K": [-525, -329, -149, null]}, "c": {"300 K": [-380, -192, -59, null], "600 K": [-472, -278, -113, null], "900 K": [-529, -333, -155, null]}}, "conductivity_over_relaxation_time_1e18_per_ohm_m_s": {"300 K": [0.067, 0.66, 6.1, null], "600 K": [0.064, 0.64, 6.1, null], "900 K": [0.062, 0.62, 6.0, null]}, "conductivity_over_relaxation_time_by_axis_1e18_per_ohm_m_s": {"a": {"300 K": [0.062, 0.61, 5.7, null], "600 K": [0.059, 0.59, 5.6, null], "900 K": [0.057, 0.57, 5.5, null]}, "c": {"300 K": [0.076, 0.76, 7.0, null], "600 K": [0.074, 0.73, 7.0, null], "900 K": [0.072, 0.71, 6.9, null]}}, "fermi_level_above_the_conduction_band_bottom_eV": {"300 K": [-0.05, 0.02, 0.18, null], "600 K": [-0.15, -0.03, 0.17, null], "900 K": [-0.28, -0.1, 0.14, null]}, "conductivity_mass_in_electron_masses": {"300 K": [0.42, 0.43, 0.46, null], "600 K": [0.44, 0.44, 0.47, null], "900 K": [0.45, 0.46, 0.47, null]}, "seebeck_mass_in_electron_masses": {"300 K": [0.41, 0.41, 0.43, null], "600 K": [0.42, 0.42, 0.44, null], "900 K": [0.43, 0.43, 0.44, null]}, "highest_power_factor_over_relaxation_time_1e10_W_per_m_K2_s": {"300 K": 2.7, "600 K": 7.5, "900 K": 14}, "doping_at_that_power_factor_per_cm3": {"300 K": 2e+19, "600 K": 8e+19, "900 K": 1e+20}, "seebeck_coefficient_at_that_power_factor_microvolt_per_K": {"300 K": -130, "600 K": -127, "900 K": -134}, "gap_of_these_bands_eV": 5.56}, "structure": {"cell": {"a": 8.297, "c": 5.16}, "sites": [["La", "3e", 0.4264, 0, 0], ["Ga", "2d", "1/3", "2/3", 0.469], ["Ga", "3f", 0.7536, 0, 0.5], ["Hf", "1a", 0, 0, 0], ["O", "2d", "1/3", "2/3", 0.8185], ["O", "6g", 0.0829, 0.2281, 0.7568], ["O", "6g", 0.1469, 0.6879, 0.3034]], "relaxed_in": "r²SCAN", "starting_structure": "a calculated one from the Materials Project"}, "ground_state": {"method": "r²SCAN", "program": "dft", "energy_above_hull_meV_per_atom": 2, "magnetic_order": "none"}, "notes_on_the_results": {"notes": ["The bands are r²SCAN's, corrected by a fit to HSE06's own levels at 36 k-points. Near the edges the fit misses a point that is left out of it by about 5 meV, on average.", "The bands have a gap of 5.56 eV, against a gap of 4.51 eV in r²SCAN with spin–orbit coupling. HSE06 places f bands only roughly, so these results would be unreliable if the narrow f bands of La lay near a band edge, which this calculation doesn't tell.", "Within 0.3 eV of their bottom, the conduction bands have minima at Γ (one valley).", "A null Seebeck coefficient at one doping is where the Fermi level would lie over 0.5 eV beyond the gap, which wasn't calculated."]}, "run_times": {"this_property": ["r²SCAN+SOC single point with band energies, 6 runs (23 atoms, 36 k-points): from 16 s (bands at 7 k-points) to 64 s (bands at 36 k-points) on 16 vCPUs, summing to 3.9 min.", "Gaussian-process model of a hybrid's correction to the bands, 3 runs: 1 to 2 s each on 4 vCPUs (Intel Xeon), summing to 4 s.", "HSE06+SOC single point with band energies, 5 runs (23 atoms, 16 k-points, bands at 6 k-points, light settings): 2.5 to 7.5 min each on 32 vCPUs, summing to 25 min.", "BoltzTraP2, band interpolation and Boltzmann transport (23 atoms, 40 bands, 88 irreducible k-points): 9 s on 4 vCPUs (Intel Xeon).", "BoltzTraP2, band interpolation and search for valleys (23 atoms, 40 bands, 88 irreducible k-points): 2 s on 4 vCPUs (Intel Xeon).", "Together these used 15 vCPU-hours."]}}